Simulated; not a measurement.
{"series": "A molecule breaks one of a surface atom's bonds (the etchant: HF; the proton's relay: H₂O; the surface: Si₀.₅Ge₀.₅(100)-(2×1), with one H on each dimer atom; the site: 6; the atom's end groups: F; the atom's bonds to the solid: 3; the kind of bond: one to the solid)", "what_changes": "the bond", "about": "These values are gathered from the members' own records, and the series may have further members that aren't given here. A pair of members is compared in the methods that have both. The methods disagree on it if two put it in opposite orders, each by more than any stated margin, and it's otherwise too close to tell if one is within that margin. Signs are counted likewise. A percentage is null where the mean size is within the margin. Agreement between methods doesn't show that they're right.", "quantities": [{"quantity": "the barrier from the lowest earlier minimum on the surface to the saddle, in eV", "methods_and_checks": ["Plane-wave PAW DFT on slabs in VASP 6.6.1, with no zero-point terms. A learned potential proposed the structures, r²SCAN+rVV10 converged them, and any other method is a single point on those. Where 17 saddles from the same search were set against experiments, mostly for small molecules on silicon and metals, r²SCAN+rVV10's energy from the gas was off by 0.38 eV on average (70% of their mean size), and too low in 16. Against seven measured activation energies of eliminations from silanes, halodisilanes and germanes in the gas, r²SCAN+rVV10 with zero-point terms was off by 0.18 eV on average (8%), and missed our mark on the changes between like reactions (0.28 eV off, or about 100% of their mean size). On those molecules ωB97M-V (7%) and CCSD(T) (5%) met our marks. The highest step of one atom's removal didn't predict the measured activation energies of eight whole etches of Si and SiO₂, and missed our mark. Three of those, all by halogens or their atoms, had a stage for which no path to a stable product was found, and the other five were off by 0.8 eV on average (about 80%). These checks, and any counts of repeated searches, are from calculations in our DFT code, another code. The quickest 26 of 28 steps that were searched afresh in both codes had the same sort of outcome, though in one a search found only a part of the path. Their r²SCAN+rVV10 barriers and other energies differed by a mean 0.018 eV (under 2%), and by at most 0.05 eV but for two reaction energies (0.13 and 0.28 eV), whose searches probably found different products. The other 2 weren't compared. RPBE has no dispersion term, so can put a state that dispersion binds, as it does a large adsorbed molecule, far too high. The methods' agreement is therefore also counted without it. A value “on a cluster” is a hybrid's on the slab, corrected to the named method on a cluster that is cut from it, and so isn't independent of that hybrid's."]}, {"quantity": "the largest rise on the whole way from the reactants to the products, any desorption included, in eV", "methods_and_checks": ["Plane-wave PAW DFT on slabs in VASP 6.6.1, with no zero-point terms. A learned potential proposed the structures, r²SCAN+rVV10 converged them, and any other method is a single point on those. Where 17 saddles from the same search were set against experiments, mostly for small molecules on silicon and metals, r²SCAN+rVV10's energy from the gas was off by 0.38 eV on average (70% of their mean size), and too low in 16. Against seven measured activation energies of eliminations from silanes, halodisilanes and germanes in the gas, r²SCAN+rVV10 with zero-point terms was off by 0.18 eV on average (8%), and missed our mark on the changes between like reactions (0.28 eV off, or about 100% of their mean size). On those molecules ωB97M-V (7%) and CCSD(T) (5%) met our marks. The highest step of one atom's removal didn't predict the measured activation energies of eight whole etches of Si and SiO₂, and missed our mark. Three of those, all by halogens or their atoms, had a stage for which no path to a stable product was found, and the other five were off by 0.8 eV on average (about 80%). These checks, and any counts of repeated searches, are from calculations in our DFT code, another code. The quickest 26 of 28 steps that were searched afresh in both codes had the same sort of outcome, though in one a search found only a part of the path. Their r²SCAN+rVV10 barriers and other energies differed by a mean 0.018 eV (under 2%), and by at most 0.05 eV but for two reaction energies (0.13 and 0.28 eV), whose searches probably found different products. The other 2 weren't compared. RPBE has no dispersion term, so can put a state that dispersion binds, as it does a large adsorbed molecule, far too high. The methods' agreement is therefore also counted without it. A value “on a cluster” is a hybrid's on the slab, corrected to the named method on a cluster that is cut from it, and so isn't independent of that hybrid's."]}, {"quantity": "the saddle's energy from the gas, in eV", "methods_and_checks": ["Plane-wave PAW DFT on slabs in VASP 6.6.1, with no zero-point terms. A learned potential proposed the structures, r²SCAN+rVV10 converged them, and any other method is a single point on those. Where 17 saddles from the same search were set against experiments, mostly for small molecules on silicon and metals, r²SCAN+rVV10's energy from the gas was off by 0.38 eV on average (70% of their mean size), and too low in 16. Against seven measured activation energies of eliminations from silanes, halodisilanes and germanes in the gas, r²SCAN+rVV10 with zero-point terms was off by 0.18 eV on average (8%), and missed our mark on the changes between like reactions (0.28 eV off, or about 100% of their mean size). On those molecules ωB97M-V (7%) and CCSD(T) (5%) met our marks. The highest step of one atom's removal didn't predict the measured activation energies of eight whole etches of Si and SiO₂, and missed our mark. Three of those, all by halogens or their atoms, had a stage for which no path to a stable product was found, and the other five were off by 0.8 eV on average (about 80%). These checks, and any counts of repeated searches, are from calculations in our DFT code, another code. The quickest 26 of 28 steps that were searched afresh in both codes had the same sort of outcome, though in one a search found only a part of the path. Their r²SCAN+rVV10 barriers and other energies differed by a mean 0.018 eV (under 2%), and by at most 0.05 eV but for two reaction energies (0.13 and 0.28 eV), whose searches probably found different products. The other 2 weren't compared. RPBE has no dispersion term, so can put a state that dispersion binds, as it does a large adsorbed molecule, far too high. The methods' agreement is therefore also counted without it. A value “on a cluster” is a hybrid's on the slab, corrected to the named method on a cluster that is cut from it, and so isn't independent of that hybrid's."], "members": [{"member": "to *GeH (a dimer bond)", "note": "Its own record lists a doubt.", "r²SCAN+rVV10": -0.08, "HSE06-D3(BJ)": 0.14, "rev-vdW-DF2": 0.0, "RPBE": 0.88, "ωB97M-V on a cluster": 0.19}, {"member": "to *Si (a back bond)", "note": "Its own record lists a doubt.", "r²SCAN+rVV10": 0.22, "HSE06-D3(BJ)": 0.43, "rev-vdW-DF2": 0.3, "RPBE": 1.21, "ωB97M-V on a cluster": 0.46}], "agreement": {"margin": 0.03, "all methods but RPBE and ωB97M-V on a cluster": {"on_each_member's_sign": {"agree": 1, "disagree": 1}, "on_each_pair's_order": {"agree": 1, "disagree": 0}}, "all methods": {"on_each_member's_sign": {"agree": 1, "disagree": 1}, "on_each_pair's_order": {"agree": 1, "disagree": 0}}, "HSE06-D3(BJ) against r²SCAN+rVV10": {"on_each_member's_sign": {"agree": 1, "disagree": 1}, "on_each_pair's_order": {"agree": 1, "disagree": 0}, "mean_difference": 0.215, "mean_absolute_difference_as_percent_of_the_mean_size": 143.3, "mean_absolute_difference_in_changes_between_members_as_percent_of_their_mean_size": 3.3}, "rev-vdW-DF2 against r²SCAN+rVV10": {"on_each_member's_sign": {"agree": 1, "disagree": 0, "too_close_to_tell": 1}, "on_each_pair's_order": {"agree": 1, "disagree": 0}, "mean_difference": 0.08, "mean_absolute_difference_as_percent_of_the_mean_size": 53.3, "mean_absolute_difference_in_changes_between_members_as_percent_of_their_mean_size": 0.0}, "RPBE against r²SCAN+rVV10": {"on_each_member's_sign": {"agree": 1, "disagree": 1}, "on_each_pair's_order": {"agree": 1, "disagree": 0}, "mean_difference": 0.975, "mean_absolute_difference_as_percent_of_the_mean_size": 650.0, "mean_absolute_difference_in_changes_between_members_as_percent_of_their_mean_size": 10.0}, "ωB97M-V on a cluster against r²SCAN+rVV10": {"on_each_member's_sign": {"agree": 1, "disagree": 1}, "on_each_pair's_order": {"agree": 1, "disagree": 0}, "mean_difference": 0.255, "mean_absolute_difference_as_percent_of_the_mean_size": 170.0, "mean_absolute_difference_in_changes_between_members_as_percent_of_their_mean_size": 10.0}}}, {"quantity": "the adsorption energy, in eV", "methods_and_checks": ["Plane-wave PAW DFT on slabs in VASP 6.6.1, with no zero-point terms. A learned potential proposed the structures, r²SCAN+rVV10 converged them, and any other method is a single point on those. Where 17 saddles from the same search were set against experiments, mostly for small molecules on silicon and metals, r²SCAN+rVV10's energy from the gas was off by 0.38 eV on average (70% of their mean size), and too low in 16. Against seven measured activation energies of eliminations from silanes, halodisilanes and germanes in the gas, r²SCAN+rVV10 with zero-point terms was off by 0.18 eV on average (8%), and missed our mark on the changes between like reactions (0.28 eV off, or about 100% of their mean size). On those molecules ωB97M-V (7%) and CCSD(T) (5%) met our marks. The highest step of one atom's removal didn't predict the measured activation energies of eight whole etches of Si and SiO₂, and missed our mark. Three of those, all by halogens or their atoms, had a stage for which no path to a stable product was found, and the other five were off by 0.8 eV on average (about 80%). These checks, and any counts of repeated searches, are from calculations in our DFT code, another code. The quickest 26 of 28 steps that were searched afresh in both codes had the same sort of outcome, though in one a search found only a part of the path. Their r²SCAN+rVV10 barriers and other energies differed by a mean 0.018 eV (under 2%), and by at most 0.05 eV but for two reaction energies (0.13 and 0.28 eV), whose searches probably found different products. The other 2 weren't compared. RPBE has no dispersion term, so can put a state that dispersion binds, as it does a large adsorbed molecule, far too high. The methods' agreement is therefore also counted without it. A value “on a cluster” is a hybrid's on the slab, corrected to the named method on a cluster that is cut from it, and so isn't independent of that hybrid's."]}, {"quantity": "the reaction energy, in eV", "methods_and_checks": ["Plane-wave PAW DFT on slabs in VASP 6.6.1, with no zero-point terms. A learned potential proposed the structures, r²SCAN+rVV10 converged them, and any other method is a single point on those. Where 17 saddles from the same search were set against experiments, mostly for small molecules on silicon and metals, r²SCAN+rVV10's energy from the gas was off by 0.38 eV on average (70% of their mean size), and too low in 16. Against seven measured activation energies of eliminations from silanes, halodisilanes and germanes in the gas, r²SCAN+rVV10 with zero-point terms was off by 0.18 eV on average (8%), and missed our mark on the changes between like reactions (0.28 eV off, or about 100% of their mean size). On those molecules ωB97M-V (7%) and CCSD(T) (5%) met our marks. The highest step of one atom's removal didn't predict the measured activation energies of eight whole etches of Si and SiO₂, and missed our mark. Three of those, all by halogens or their atoms, had a stage for which no path to a stable product was found, and the other five were off by 0.8 eV on average (about 80%). These checks, and any counts of repeated searches, are from calculations in our DFT code, another code. The quickest 26 of 28 steps that were searched afresh in both codes had the same sort of outcome, though in one a search found only a part of the path. Their r²SCAN+rVV10 barriers and other energies differed by a mean 0.018 eV (under 2%), and by at most 0.05 eV but for two reaction energies (0.13 and 0.28 eV), whose searches probably found different products. The other 2 weren't compared. RPBE has no dispersion term, so can put a state that dispersion binds, as it does a large adsorbed molecule, far too high. The methods' agreement is therefore also counted without it. A value “on a cluster” is a hybrid's on the slab, corrected to the named method on a cluster that is cut from it, and so isn't independent of that hybrid's."], "members": [{"member": "to *GeH (a dimer bond)", "note": "Its own record lists a doubt.", "r²SCAN+rVV10": -1.51, "HSE06-D3(BJ)": -1.33, "rev-vdW-DF2": -1.35, "RPBE": -0.94, "ωB97M-V on a cluster": -1.52}, {"member": "to *Si (a back bond)", "note": "Its own record lists a doubt.", "r²SCAN+rVV10": -0.98, "HSE06-D3(BJ)": -0.75, "rev-vdW-DF2": -0.84, "RPBE": -0.47, "ωB97M-V on a cluster": -0.98}], "agreement": {"margin": 0.03, "all methods but RPBE and ωB97M-V on a cluster": {"on_each_member's_sign": {"agree": 2, "disagree": 0}, "on_each_pair's_order": {"agree": 1, "disagree": 0}}, "all methods": {"on_each_member's_sign": {"agree": 2, "disagree": 0}, "on_each_pair's_order": {"agree": 1, "disagree": 0}}, "HSE06-D3(BJ) against r²SCAN+rVV10": {"on_each_member's_sign": {"agree": 2, "disagree": 0}, "on_each_pair's_order": {"agree": 1, "disagree": 0}, "mean_difference": 0.205, "mean_absolute_difference_as_percent_of_the_mean_size": 16.5, "mean_absolute_difference_in_changes_between_members_as_percent_of_their_mean_size": 9.4}, "rev-vdW-DF2 against r²SCAN+rVV10": {"on_each_member's_sign": {"agree": 2, "disagree": 0}, "on_each_pair's_order": {"agree": 1, "disagree": 0}, "mean_difference": 0.15, "mean_absolute_difference_as_percent_of_the_mean_size": 12.0, "mean_absolute_difference_in_changes_between_members_as_percent_of_their_mean_size": 3.8}, "RPBE against r²SCAN+rVV10": {"on_each_member's_sign": {"agree": 2, "disagree": 0}, "on_each_pair's_order": {"agree": 1, "disagree": 0}, "mean_difference": 0.54, "mean_absolute_difference_as_percent_of_the_mean_size": 43.4, "mean_absolute_difference_in_changes_between_members_as_percent_of_their_mean_size": 11.3}, "ωB97M-V on a cluster against r²SCAN+rVV10": {"on_each_member's_sign": {"agree": 2, "disagree": 0}, "on_each_pair's_order": {"agree": 1, "disagree": 0}, "mean_difference": -0.005, "mean_absolute_difference_as_percent_of_the_mean_size": 0.4, "mean_absolute_difference_in_changes_between_members_as_percent_of_their_mean_size": 1.9}}}]}